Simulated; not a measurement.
{"formula": "Mg4AuZn", "space_group": "I422", "property": "Bader charges", "method": {"name": "r²SCAN, with Bader's analysis of the density", "program": "our DFT code", "known_error": "In our tests on over 100 crystals, our DFT code's and VASP's mean charges of an element differed by 0.01 e in the median, and by about 0.3 e at most, in perchlorates, where our DFT code's match a calculation with all the electrons."}, "notes": ["A Bader charge is not an oxidation state: in a salt it's usually smaller, and in an alloy it also counts how the atoms share the space.", "Our own script averages the atoms' charges, and gives any maximum of the density on a bond between two like atoms of a non-metal or metalloid to those atoms.", "Electrons between the atoms, as in an electride, count as an atom's unless the density has a maximum there.", "The values leave out spin–orbit coupling."], "structure": {"cell": {"a": 6.634, "c": 5.332}, "sites": [["Mg", "8j", 0.1644, 0.6644, 0.25], ["Au", "2a", 0, 0, 0], ["Zn", "2b", 0, 0, 0.5]], "relaxed_in": "r²SCAN", "starting_structure": "a calculated one from the Alexandria database"}, "values": {"mean_charges_e": {"Mg": 1.24, "Au": -3.02, "Zn": -1.95}, "mean_basin_volumes_Å3": {"Mg": 10.3, "Au": 42.4, "Zn": 33.8}}, "ground_state": {"method": "r²SCAN", "program": "our DFT code", "energy_above_hull_meV_per_atom": 47, "magnetic_order": "none"}, "run_times": {"this_property": ["Our DFT code, r²SCAN single point with Bader charges (6 atoms, 768 k-points): 21 s on 4 vCPUs (AMD EPYC)."]}}